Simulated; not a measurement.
{"formula": "RaCoTeO6", "space_group": "C2", "property": "orbital make-up of the electronic states", "method": {"name": "r²SCAN+U (U = 2.3 eV on Co), with Löwdin's projections of the states", "program": "our DFT code", "known_error": "In our tests on eleven compounds of Cr to Ni, VASP's U, which acts on other orbitals than our DFT code's, gave the d states 1 to 9 points more of the valence edge, in one made the lowest empty state another band's, and moved the d states' centre up by up to 0.4 eV and the anion's p down by up to 0.6 in the five where those were compared, while another choice of orbitals often changes a share by 10 to 60% of itself."}, "notes": ["Our DFT code projects the states on free atoms' orbitals, made orthogonal by Löwdin's method, and our own script averages over energy, so counts and shares are approximate.", "A shell's centre is the mean energy of the middle 80% of its filled states, over all its element's atoms, and its marks are the means around their 10% and 90% points. Its count includes its share of the bonds, so a formally empty shell has one too.", "What a shell has below the lowest energy that is counted, as in the 2s bands of N, O and F, is left out, so its count can be short.", "Energies are from the valence-band top, and states are counted down to −12 eV, or −17 for Te 5s. A shell may have gaps between its marks, so its centre is a mean and needn't be a level. Weight in a distant band can pull a mark far out, and the centre too.", "The U lowers the filled states of the shell that it acts on and raises the empty ones, so these figures depend on its size.", "The shares of the highest filled and the lowest empty state are means over any states that are degenerate with them. Those within 0.3 eV can differ, since a flatter band nearby can outweigh that state.", "The rest of the states lies in shells that aren't named, such as most elements' outer s, or in no orbital, as between the atoms. Most metals' empty p shells aren't projected on, so their neighbours' counts and shares take in part of that weight.", "The empty d shell of Ra is projected on for the shares, and not for the counts.", "The d shell of Ra is wide enough to take in part of the neighbours' states, so its weight in the filled states can be too high.", "These states are calculated without spin–orbit coupling, which would split Te 5p.", "The remaining notes are on the crystal's structure and ground state.", "The crystal's structure is within 0.1 Å of space group P312.", "Nearly all the compounds of Ra from which the hull is built are copies of like elements' compounds, so a missing competing phase is likelier than usual.", "In our tests on oxides, the gap in r²SCAN with a U missed measured ones by 0.5 eV on average, and was about as often too wide as too narrow.", "r²SCAN+U can choose the wrong magnetic order, or give one to a crystal that really has none.", "With a U, an order of the d orbitals can distort a crystal far more than it really does."], "caution": "The crystal's structure or ground state is in some doubt; see the notes after the results.", "values": {"filled_shells": {"Co 3d": {"electrons_per_atom": 6.9, "centre_eV": -3.15, "lower_mark_eV": -5.5, "upper_mark_eV": -0.5}, "Te 5s": {"electrons_per_atom": 0.7, "centre_eV": -9.06, "lower_mark_eV": -9.6, "upper_mark_eV": -6.7}, "Te 5p": {"electrons_per_atom": 1.2, "centre_eV": -5.01, "lower_mark_eV": -5.7, "upper_mark_eV": -2.5}, "O 2p": {"electrons_per_atom": 5.0, "centre_eV": -2.34, "lower_mark_eV": -5.7, "upper_mark_eV": -0.5}}, "shares_within_0.3_eV_of_the_valence_band_top_percent": {"O 2p": 69, "Co 3d": 27, "Ra 6d": 1, "the rest": 2}, "shares_within_0.3_eV_of_the_conduction_band_bottom_percent": {"Co 3d": 62, "O 2p": 31, "Ra 6d": 1, "Te 5p": 1, "the rest": 4}, "shares_of_the_highest_filled_state_percent": {"O 2p": 69, "Co 3d": 28, "Te 5p": 1, "the rest": 2}, "shares_of_the_lowest_empty_state_percent": {"Co 3d": 79, "O 2p": 17, "Ra 6d": 1, "Te 5p": 1, "Te 5s": 1, "the rest": 1}}, "structure": {"cell": {"a": 5.101, "b": 8.762, "c": 6.015, "beta": 90.54}, "sites": [["Ra", "2a", 0, 0, 0], ["Co", "2b", 0, 0.6701, 0.5], ["Te", "2b", 0, 0.3329, 0.5], ["O", "4c", 0.1097, 0.5032, 0.6806], ["O", "4c", 0.1888, 0.8024, 0.6799], ["O", "4c", 0.1976, 0.1918, 0.681]], "relaxed_in": "r²SCAN+U (U = 2.3 eV on Co)", "starting_structure": "a guess, made by putting other elements into another crystal's structure, with its cell estimated from like compounds, by learned potentials and a fit to DFT's volumes"}, "ground_state": {"method": "r²SCAN+U", "program": "our DFT code", "energy_above_hull_meV_per_atom": 4, "magnetic_order": "antiferromagnetic"}, "notes_on_the_results": {"notes": ["The remaining notes are on the crystal's structure and ground state.", "The crystal's relaxation began in space group P312 with 9 atoms in the primitive cell, and didn't keep that symmetry.", "The electrons with a U may settle in several states, and this is the lowest that a search found in this cell."]}, "run_times": {"this_property": ["Our DFT code, r²SCAN+U single point with density of states, 2 runs (18 atoms, 96 k-points, 768-point k-mesh for the density of states, spin-polarised): 4.5 to 5.9 min each on 16 vCPUs (Intel Xeon).", "Of these, the runs added for the analysis of the shells (methods run: r²SCAN+U) used 95 vCPU-minutes.", "Of these, the runs added for the analysis of the band edges (methods run: r²SCAN+U) used 72 vCPU-minutes.", "A calculation may also rest on runs that weren't added for it."]}}